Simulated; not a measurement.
{"formula": "VPt", "space_group": "Pmma", "property": "shifts of the vibrations at Γ with pressure", "method": {"name": "harmonic modes at Γ, from force constants by displacements in r²SCAN, in cells with 2% less and more volume, with the shape and atoms relaxed, in the same magnetic order", "program": "The DFT code, with our own scripts for the modes and their slopes", "known_error": "In our only test on a metal, Sb, the slope was nearly twice the measured one, while in 14 insulators without moments, half of 62 measured slopes, all under 10 cm⁻¹ per GPa, were met within 0.4."}, "notes": ["A Grüneisen parameter is −d ln ν/d ln V, and a slope is that times the frequency over the bulk modulus, both at zero pressure and 0 K.", "In our tests, two codes' Grüneisen parameters differed by up to 0.15 for lines above 170 cm⁻¹, and mostly by up to 0.4 for those from 90 to 150, and none under 90 was compared. For a line near 90 cm⁻¹ that pressure softens fast, they were −5.9 and −4.4.", "The k-points can move a metal's low modes far: in our tests a denser mesh raised one by half in one metal, and made a large imaginary one real in another.", "The values leave out spin–orbit coupling.", "The remaining notes are on the crystal's structure and ground state.", "r²SCAN can give a metal moments that are too large, or that the real one lacks, and can choose the wrong order."], "caution": "Some of these results are doubtful; see the notes after them.", "values": {"highest_mode_slope_cm-1_per_GPa": 2.5, "highest_mode_gruneisen_parameter": 2.19, "least_gruneisen_parameter_of_modes_from_50_cm-1": 1.8, "modes": [{"frequency_cm-1": 86, "symmetry": "B3g", "allowed_in": "Raman", "gruneisen_parameter": 1.9, "slope_cm-1_per_GPa": 0.8, "kinetic_energy_and_motion": "Pt 99%"}, {"frequency_cm-1": 119, "symmetry": "B2g", "allowed_in": "Raman", "gruneisen_parameter": 2.2, "slope_cm-1_per_GPa": 1.2, "kinetic_energy_and_motion": "Pt 84%, V 16%"}, {"frequency_cm-1": 137, "symmetry": "B3g", "allowed_in": "Raman", "gruneisen_parameter": 2.1, "slope_cm-1_per_GPa": 1.3, "kinetic_energy_and_motion": "V 99%"}, {"frequency_cm-1": 138, "symmetry": "Ag", "allowed_in": "Raman", "gruneisen_parameter": 1.8, "slope_cm-1_per_GPa": 1.1, "kinetic_energy_and_motion": "Pt 96%"}, {"frequency_cm-1": 174, "symmetry": "B2u", "allowed_in": "infrared", "gruneisen_parameter": 2.27, "slope_cm-1_per_GPa": 1.8, "kinetic_energy_and_motion": "V 79%, Pt 21%"}, {"frequency_cm-1": 201, "symmetry": "B3u", "allowed_in": "infrared", "gruneisen_parameter": 2.4, "slope_cm-1_per_GPa": 2.2, "kinetic_energy_and_motion": "V 79%, Pt 21%"}, {"frequency_cm-1": 211, "symmetry": "B1u", "allowed_in": "infrared", "gruneisen_parameter": 2.69, "slope_cm-1_per_GPa": 2.6, "kinetic_energy_and_motion": "V 79%, Pt 21%"}, {"frequency_cm-1": 251, "symmetry": "B2g", "allowed_in": "Raman", "gruneisen_parameter": 2.3, "slope_cm-1_per_GPa": 2.6, "kinetic_energy_and_motion": "V 84%, Pt 16%"}, {"frequency_cm-1": 252, "symmetry": "Ag", "allowed_in": "Raman", "gruneisen_parameter": 2.19, "slope_cm-1_per_GPa": 2.5, "kinetic_energy_and_motion": "V 96%"}], "bulk_modulus_GPa": 221, "percent_change_of_axes_for_1_percent_of_volume": {"a": 0.34, "b": 0.34, "c": 0.33}}, "structure": {"cell": {"a": 4.456, "b": 2.699, "c": 4.769}, "sites": [["V", "2e", 0.25, 0, 0.1725], ["Pt", "2f", 0.25, 0.5, 0.6766]], "relaxed_in": "r²SCAN", "starting_structure": "a calculated one from the Materials Project"}, "ground_state": {"method": "r²SCAN", "program": "dft", "energy_above_hull_meV_per_atom": 0, "magnetic_order": "antiferromagnetic"}, "notes_on_the_results": {"notes": ["If it's really a metal, free electrons largely hide the infrared lines.", "A separate calculation of its harmonic spectrum, by frozen waves, found no imaginary mode at its own wavevectors."]}, "run_times": {"this_property": ["r²SCAN relaxation in a fixed cell, 6 runs (8 atoms, 768 k-points, spin-polarised): from 18 s (1 step) to 31 s (4 steps) on 16 vCPUs (AMD EPYC), summing to 2.5 min.", "r²SCAN finite-difference Γ-point phonons with their ground state, 3 runs (8 atoms, 768 k-points, spin-polarised): 6.7 to 7.8 min each on 16 vCPUs (AMD EPYC), summing to 21 min.", "Together these used 6.3 vCPU-hours."]}}